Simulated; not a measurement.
{"series": "Adatoms on monolayer WSe₂", "what_changes": "the adatom", "about": "These values are gathered from the members' own records, and the series may have further members that aren't given here. A pair of members is compared in the methods that have both. The methods disagree on it if two put it in opposite orders, each by more than any stated margin, and it's otherwise too close to tell if one is within that margin. Signs are counted likewise. A percentage is null where the mean size is within the margin. Agreement between methods doesn't show that they're right.", "quantities": [{"quantity": "barrier for hopping, in the easiest direction, in eV"}, {"quantity": "adsorption energy, in eV", "methods_and_checks": ["Plane-wave PAW in the DFT code. Sites and paths were searched on a learned potential that was corrected to each member's first method, and were converged in every semilocal one, while any hybrid's values are single points. An adsorption energy is from the clean slab and the free atom, and is negative where the atom binds. Against 26 measured adsorption energies of metal atoms, nearly all on metals, r²SCAN+rVV10's median error is 26% (0.53 eV; always guessing the measured median gives 15%), and it binds too strongly in 21. That misses our mark of 10%."], "members": [{"member": "H", "note": "Its own record lists a doubt.", "r²SCAN+rVV10": -0.928, "rev-vdW-DF2": -1.03, "PBEsol": -1.012, "HSE06+D3(BJ)": -0.918}, {"member": "B", "note": "Its own record lists a doubt, and the adatom is only metastable on the surface. A rearranged structure has an adsorption energy of -3.51 eV in r²SCAN+rVV10.", "r²SCAN+rVV10": -2.107, "rev-vdW-DF2": -2.127, "PBEsol": -2.604, "HSE06+D3(BJ)": -2.14}, {"member": "C", "note": "Its own record lists a doubt, and the adatom is only metastable on the surface. A rearranged structure has an adsorption energy of -4.59 eV in r²SCAN+rVV10.", "r²SCAN+rVV10": -3.949, "rev-vdW-DF2": -4.31, "PBEsol": -4.689, "HSE06+D3(BJ)": -4.1}, {"member": "O", "note": "Its own record lists a doubt.", "r²SCAN+rVV10": -3.16, "rev-vdW-DF2": -3.528, "PBEsol": -3.6, "HSE06+D3(BJ)": -2.728}, {"member": "F", "note": "Its own record lists a doubt.", "r²SCAN+rVV10": -1.522, "rev-vdW-DF2": -1.903, "PBEsol": -2.031, "HSE06+D3(BJ)": -1.264}, {"member": "Na", "r²SCAN+rVV10": -0.768, "rev-vdW-DF2": -0.705, "PBEsol": -0.692, "HSE06+D3(BJ)": -0.846}, {"member": "Mg", "note": "Its own record lists a doubt.", "r²SCAN+rVV10": -0.261, "PBEsol": -0.302, "HSE06+D3(BJ)": -0.414}, {"member": "Al", "note": "Its own record lists a doubt.", "r²SCAN+rVV10": -1.003, "rev-vdW-DF2": -1.072, "PBEsol": -1.244, "HSE06+D3(BJ)": -1.151}, {"member": "Si", "note": "Its own record lists a doubt.", "r²SCAN+rVV10": -1.195, "rev-vdW-DF2": -1.195, "PBEsol": -1.293, "HSE06+D3(BJ)": -1.382}, {"member": "P", "note": "Its own record lists a doubt.", "r²SCAN+rVV10": -0.36, "rev-vdW-DF2": -0.52, "PBEsol": -0.631, "HSE06+D3(BJ)": -0.525}, {"member": "S", "note": "Its own record lists a doubt.", "r²SCAN+rVV10": -1.625, "rev-vdW-DF2": -1.735, "PBEsol": -1.939, "HSE06+D3(BJ)": -1.739}, {"member": "Cl", "r²SCAN+rVV10": -0.973, "rev-vdW-DF2": -1.12, "PBEsol": -1.161, "HSE06+D3(BJ)": -0.951}, {"member": "Ti", "note": "Its own record lists a doubt.", "r²SCAN+rVV10": -1.541, "HSE06+D3(BJ)": -1.546}, {"member": "V", "note": "Its own record lists a doubt.", "r²SCAN+rVV10": -1.535, "rev-vdW-DF2": -1.772, "HSE06+D3(BJ)": -1.372}, {"member": "Cr", "note": "Its own record lists a doubt.", "r²SCAN+rVV10": -0.885, "HSE06+D3(BJ)": -0.951}, {"member": "Mn", "note": "Its own record lists a doubt.", "r²SCAN+rVV10": -0.526, "HSE06+D3(BJ)": -0.435}, {"member": "Co", "note": "Its own record lists a doubt.", "r²SCAN+rVV10": -1.706, "rev-vdW-DF2": -2.075, "PBEsol": -2.703, "HSE06+D3(BJ)": -0.873}, {"member": "Ni", "note": "Its own record lists a doubt.", "r²SCAN+rVV10": -2.591, "rev-vdW-DF2": -2.789, "PBEsol": -3.388, "HSE06+D3(BJ)": -1.924}, {"member": "Cu", "r²SCAN+rVV10": -1.32, "rev-vdW-DF2": -1.009, "PBEsol": -1.381, "HSE06+D3(BJ)": -1.053}, {"member": "Zn", "r²SCAN+rVV10": -0.182, "rev-vdW-DF2": -0.15, "PBEsol": -0.145, "HSE06+D3(BJ)": -0.428}, {"member": "Ga", "note": "Its own record lists a doubt.", "r²SCAN+rVV10": -0.926, "rev-vdW-DF2": -0.977, "PBEsol": -1.103, "HSE06+D3(BJ)": -1.074}, {"member": "Ge", "r²SCAN+rVV10": -1.102, "rev-vdW-DF2": -1.088, "PBEsol": -1.154, "HSE06+D3(BJ)": -1.248}, {"member": "Y", "note": "Its own record lists a doubt.", "r²SCAN+rVV10": -1.683, "HSE06+D3(BJ)": -1.713}, {"member": "Nb", "note": "Its own record lists a doubt, and the adatom is only metastable on the surface. A rearranged structure has an adsorption energy of -3.75 eV in r²SCAN+rVV10.", "r²SCAN+rVV10": -1.684, "HSE06+D3(BJ)": -1.93}, {"member": "Mo", "note": "Its own record lists a doubt.", "r²SCAN+rVV10": -0.725, "HSE06+D3(BJ)": -1.01}, {"member": "Ru", "r²SCAN+rVV10": -2.164, "rev-vdW-DF2": -2.518, "PBEsol": -3.075, "HSE06+D3(BJ)": -2.152}, {"member": "Pd", "r²SCAN+rVV10": -2.251, "rev-vdW-DF2": -1.966, "PBEsol": -2.389, "HSE06+D3(BJ)": -2.032}, {"member": "Ag", "r²SCAN+rVV10": -0.708, "rev-vdW-DF2": -0.588, "PBEsol": -0.694, "HSE06+D3(BJ)": -0.752}, {"member": "In", "note": "Its own record lists a doubt.", "r²SCAN+rVV10": -0.912, "rev-vdW-DF2": -0.941, "PBEsol": -0.976, "HSE06+D3(BJ)": -1.101}, {"member": "Sn", "r²SCAN+rVV10": -0.982, "rev-vdW-DF2": -0.979, "PBEsol": -0.989, "HSE06+D3(BJ)": -1.204}, {"member": "Sb", "note": "Its own record lists a doubt.", "r²SCAN+rVV10": -0.251, "rev-vdW-DF2": -0.303, "PBEsol": -0.24, "HSE06+D3(BJ)": -0.493}, {"member": "Hf", "note": "Its own record lists a doubt, and the adatom is only metastable on the surface. A rearranged structure has an adsorption energy of -4.19 eV in r²SCAN+rVV10.", "r²SCAN+rVV10": -1.757, "rev-vdW-DF2": -1.768, "PBEsol": -2.145, "HSE06+D3(BJ)": -1.778}, {"member": "Ta", "note": "Its own record lists a doubt, and the adatom is only metastable on the surface. A rearranged structure has an adsorption energy of -5.03 eV in r²SCAN+rVV10.", "r²SCAN+rVV10": -1.984, "HSE06+D3(BJ)": -1.98}, {"member": "W", "note": "Its own record lists a doubt, and the adatom is only metastable on the surface. A rearranged structure has an adsorption energy of -3.95 eV in r²SCAN+rVV10.", "r²SCAN+rVV10": -1.177, "HSE06+D3(BJ)": -1.387}, {"member": "Os", "note": "Its own record lists a doubt, and the adatom is only metastable on the surface. A rearranged structure has an adsorption energy of -2.72 eV in r²SCAN+rVV10.", "r²SCAN+rVV10": -2.104, "rev-vdW-DF2": -2.355, "PBEsol": -3.01, "HSE06+D3(BJ)": -2.135}, {"member": "Ir", "r²SCAN+rVV10": -2.538, "rev-vdW-DF2": -2.837, "PBEsol": -3.452, "HSE06+D3(BJ)": -2.549}, {"member": "Pt", "r²SCAN+rVV10": -2.673, "rev-vdW-DF2": -2.673, "PBEsol": -3.176, "HSE06+D3(BJ)": -2.693}, {"member": "Au", "r²SCAN+rVV10": -0.951, "rev-vdW-DF2": -0.866, "PBEsol": -1.014, "HSE06+D3(BJ)": -0.938}, {"member": "Pb", "r²SCAN+rVV10": -0.923, "rev-vdW-DF2": -0.944, "PBEsol": -0.93, "HSE06+D3(BJ)": -1.172}, {"member": "Bi", "note": "Its own record lists a doubt.", "r²SCAN+rVV10": -0.29, "rev-vdW-DF2": -0.339, "PBEsol": -0.26, "HSE06+D3(BJ)": -0.554}]}]}